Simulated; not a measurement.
{"fragment": "CHNCH", "formula": "C2H2N", "face": "CoSi₂(111)", "about": "Part of a network of reactions for the thermal atomic layer deposition of CoSi2 on itself. The slab was cut from the crystal at rev-vdW-DF2's lattice (a = 5.349 Å), and is 10.7 Å thick, with its lowest 50% of atoms held and Si outermost. In rev-vdW-DF2 it had the lowest surface energy of 18 endings of 9 low-index faces that aren't polar, each in its smallest cell, at chemical potentials midway between those of the film's equilibria with its two neighbouring solids. In rev-vdW-DF2's tests of this slab with Cl, CO and an adatom, a finer k-mesh than the energies' moved an energy of adsorption by up to 0.02 eV (1.6%), a wider cell (where the site was the same) by 0.01 eV (1.2%), and more held layers by 0.09 eV (7.5%), where the percentages are of those energies' mean size.", "method": "Plane-wave PAW DFT. rev-vdW-DF2 made the structures and vibrations, from starts that learned potentials proposed, and r²SCAN+rVV10, optB88-vdW and RPBE are single points on those structures. optB88-vdW is close kin to rev-vdW-DF2, so their agreement shows little, and RPBE has no dispersion, so it binds large fragments too weakly. A star marks what is adsorbed. Each fragment is alone in its cell on a clean face, where a film that grows is crowded and rough. Energies are electronic, with no zero-point energy unless they say so. The slab is Co36Si72, with its lowest 54 atoms held, in a cell of 1.12 nm² by 27.5 Å, with a dipole correction. Its k-mesh is 2×2 shifted for structures and 3×3 shifted for energies, which are extrapolated from a Gaussian smearing of 0.2 eV. Each energy had a search for lower electronic states. rev-vdW-DF2's also tested for a magnet, and the other methods have spin only where it found one. Free molecules and solids were relaxed in rev-vdW-DF2 too, in cells and meshes of their own, and each method has one cutoff for them and the slab. Atoms count as bonded within 1.22 times the sum of their covalent radii plus 0.1 Å, and hollows of different stacking aren't told apart. Wavenumbers are with the slab held still, so by the reduced mass the stretch of a bond to one of its atoms is too low, by up to about half where that atom is much the lighter.", "search": "The learned potential PET-MAD relaxed 112 starts, which were made by docking it at random sites. It then tried 64 changes to the lowest. Another learned potential relaxed 144 more starts. DFT relaxed 2 of the proposed structures.", "known_errors": ["Against 9 binding energies of H, O and small molecules on Ru, Rh and Ir, derived from measurements, the mean absolute error was 0.33 eV (29% of the mean size) in rev-vdW-DF2, 0.49 (43%) in r²SCAN+rVV10, 0.33 (29%) in optB88-vdW and 0.29 (25%) in RPBE. In rev-vdW-DF2, all of them were too strong. RPBE's error is mostly that of NH₃ and two alkanes, which it binds too weakly or not at all. In rev-vdW-DF2, 7 differences between them of over 0.2 eV (0.61 on average) were 25% off, and 100% had the right sign. So rev-vdW-DF2 missed our pass mark (0.2 eV and 25%, with differences under 50% off and 85% right in sign). Trends between faces are barely tested. No measured case had a halogen, a precursor or a large ligand, or was on Mo or a compound.", "A random 75 early fragments were searched again, about three times as hard and from another seed. In rev-vdW-DF2 that found a state over 0.1 eV lower (3% of a mean formation energy) in 6 of them, by at most 0.8 eV. The larger ones among them had had about 50 to 65 starts on PET-MAD, where later ones have 112."], "first_starts_that_became_something_else_on_PET-MAD": {"cyclo[CHCHN]*": 1}, "formation_energy_eV": {"reaction": "2 CH4(g) + NH3(g) → CHNCH* + 4.5 H2(g)", "rev-vdW-DF2": 3.39, "r²SCAN+rVV10": 3.69, "optB88-vdW": 3.34, "RPBE": 4.26, "range": "0.92 eV, 25% of their mean size (0.35 eV without RPBE)", "signs": "agree"}, "in_rev-vdW-DF2": {"bonded": "C to 1 Si; C to 1 Co and 1 Si", "bonds_to_the_slab_Å": {"C1–Si(s)": [1.91], "C4–Si(s)": [1.92], "C4–Co(s)": [2.1]}, "own_bonds_Å": {"C1–H2": 1.1, "C1–N3": 1.29, "N3–C4": 1.37, "C4–H5": 1.1}, "bader_charge_e": -1.29, "bader_charges_e": {"C1": 0.02, "H2": 0.07, "N3": -1.13, "C4": -0.31, "H5": 0.05}, "work_function_eV": {"clean": 5.15, "with_it": 5.08}, "d_band_centre_of_the_bonded_atoms_when_clean_eV": -1.26, "largest_move_of_a_slab_atom_Å": 0.07, "poses_and_their_eV_above_it_on_the_structures_mesh": [["C to 1 Si; C to 1 Co and 1 Si", 0.0], ["C to 1 Co and 1 Si (×2)", 0.28]], "structure_Å": "C1 0.00 0.00 1.80; H2 0.26 0.78 2.52; N3 0.19 -1.23 2.13; C4 0.00 -2.31 1.30; H5 -0.43 -3.17 1.84; Si(s) -0.66 0.31 0.03; Co(s) -0.67 -1.92 -0.65; Si(s) 1.31 -2.98 0.07"}, "run_times": ["a search for a fragment's poses with the learned potential PET-MAD (113 atoms): 716 s on 16 vCPUs (AMD EPYC).", "relaxations with a learned potential, and not DFT (113 atoms): 19 s on one shared H100.", "rev-vdW-DF2 relaxation of a slab, 3 runs (108 to 113 atoms): 32 to 113 s each on 16 vCPUs (AMD EPYC, Intel Xeon).", "rev-vdW-DF2 single point on a slab, with a search for lower electronic states, 3 runs (108 to 113 atoms): 19 to 276 s each on 16 vCPUs (AMD EPYC).", "r²SCAN+rVV10 single point on a slab, with a search for lower electronic states, 2 runs (108 to 113 atoms): 115 to 482 s each on 16 vCPUs (AMD EPYC, Intel Xeon).", "optB88-vdW single point on a slab, with a search for lower electronic states, 2 runs (108 to 113 atoms): 45 to 144 s each on 16 vCPUs (AMD EPYC, Intel Xeon).", "RPBE single point on a slab, with a search for lower electronic states, 2 runs (108 to 113 atoms): 34 to 37 s each on 16 vCPUs (AMD EPYC).", "rev-vdW-DF2 force constants of an adsorbate by finite differences in the DFT code (113 atoms): 923 s on 16 vCPUs (Intel Xeon)."]}